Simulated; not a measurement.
{"title": "A matched pair for the selective deposition of W: WF₆, with SiMe₂(NMe₂)₂ as the inhibitor, on W(110) and on Si₃N₄", "precursor": "WF₆ [tungsten hexafluoride]", "inhibitor": "SiMe₂(NMe₂)₂ [bis(dimethylamino)dimethylsilane]", "co-reactant": "H₂ [hydrogen]", "series": ["Selective deposition: each precursor, after SiMe₂(NMe₂)₂ [bis(dimethylamino)dimethylsilane], on two surfaces. The first is bare W(110), and the second is amorphous Si₃N₄ with 4.3 NH₂ and 4.3 NH per nm²", "Selective deposition: WF₆ [tungsten hexafluoride], after each inhibitor, on two surfaces. The first is bare W(110), and the second is amorphous Si₃N₄ with 4.3 NH₂ and 4.3 NH per nm²"], "method": "Plane-wave PAW DFT, on periodic slabs. Learned potentials quenched any glass and proposed the poses and paths, and r²SCAN+rVV10 refined the lowest, so it gives the structures, bond lengths and charges. The other functionals' energies are single points on those structures, with hybrids only where the slab has a gap. A lower pose or path may exist, and only a few sorts of first reaction were searched. On a layer those were up to three sorts at what is left of the surface, and one attack on the inhibitor.", "known_errors": "Such calculations failed our test of whether they predict a measured selectivity. A kinetic rule, which we fixed beforehand, turned their energies into a call of growth on one surface, on the other, or with no selectivity. It was right for 22 of 50 published cases (44%), where always saying “no selectivity” is right for 25. Of the 25 selective cases it got 6 and had 3 backwards, and it called 9 of the other 25 selective. Where all the functionals agreed it was right for 19 of 38. On 24 further cases it got 11, as does that same guess. This tests the slabs, the energies and that rule together, and says nothing of any one energy's accuracy. The simpler comparisons of rates that are given here weren't tested themselves, and neither they nor the methods' agreement should be read as a forecast of whether or where a film grows. Each surface is one small, ideal patch, which is taken to stay as it is. A rate is that of the most reactive site that was found, however scarce, so a face with few such sites can seem as reactive as one with many. Steps, grain boundaries, dirt, later reactions, the precursor's decomposition in the gas and the growth of nuclei are left out, so a ratio of first steps' rates isn't a film's selectivity. This method's transition states missed our check against measurements: r²SCAN+rVV10 put 18 of 19, mostly of small molecules on silicon and metals, lower against the gas than experiments do, and was off by 0.38 eV on average (76% of their mean size, or 3.7 decades in a rate at 250 °C), and rev-vdW-DF2 by 0.30 eV (59%). A second check judged r²SCAN+rVV10's mean errors by pass marks that we fixed beforehand. Its measurements are mostly of small molecules, and its desorptions mostly of weakly bound ones, near 200 K. The 55 free-energy barriers to desorption from metals were 22% off, mostly too high, which passes, but is no better than guessing one value for all (rev-vdW-DF2 was 30% off, mostly too low, and misses). Without Au and Ag r²SCAN+rVV10's error is 32%, which would miss. The 31 on bare oxides and graphite were 18% off, which passes (rev-vdW-DF2 was 29% off, and misses). The 20 prefactors of desorption were 1.5 decades off, mostly too high, which only just passes, but is no better than guessing one value for all. The 16 free-energy barriers to a first reaction on metals were 26% off, mostly too low, which misses (rev-vdW-DF2 was 26% off, mostly too low, and misses). The 14 free-energy barriers to a layer's decomposition on metals were 51% off, mostly too high, which misses, and is no better than guessing one value for all (rev-vdW-DF2 was 50% off, and misses). The worst was four times too high, in a perfect layer that left its fragments no free site, and 3 more layers gave no value. The 10 chances that a precursor reacts at a collision were 4.2 decades off, too high in 8, which misses, and is no better than guessing one value for all (rev-vdW-DF2 was 4.0 decades off, too high in 8, and misses). About half of those references are our estimates from the dose that saturates a face, whereas the calculation is for its best site. The 12 chances that H₂ or CH₄ reacts at a collision with a metal were 1.6 decades off, too high in 12, which passes (rev-vdW-DF2 was 1.0 decades off, too high in 10, and passes). The 43 full layers' densities were 27% off, which misses. On metals the outcome was right for 42 of 43 molecules that react on heating, and 18 of 27 that leave whole, which misses. Another 5 of its slowest cases hadn't ended. No rate was checked for a precursor of Mo, Ru or Hf, on a native oxide, or for any precursor on a layer. The Si₃N₄ slab isn't in its lowest form. The values here count from the slab as it was prepared, unless they say otherwise.", "definitions": "Energies are electronic ones, in eV, with no zero-point term. A binding energy, a top and a reaction energy count from the surface and the molecule apart, and are negative where they lie lower. A reaction's top is its highest saddle, or what stands in for one, and its products may lie higher still. Its barrier is that top above the whole molecule's bound state, as it's given. No barrier was searched between that state and the gas or a path's start, so the desorption barrier is taken as the binding's size. A reaction's values are those of the site where its path was followed, and its product may lie lower at another. A table of the fastest reaction's rates takes each method's own fastest at each temperature. But on a layer each reaction's way in from the gas was followed too, and gives the top where it's the harder step. A layer's loss counts from the intact layer, with any co-reactant apart. It's that of one of the better-held molecules, so a weaker one may go sooner, and the last ones later. A method that has no value for it is given r²SCAN+rVV10's in the fates. Those and the uptakes are a freshly dosed layer's, before any co-reactant. A star marks what is bound to the surface, and ·H a molecule or ligand that has taken up a hydrogen.", "rates": {"about": "Rates are by transition-state theory, from each named method's energies on r²SCAN+rVV10's structures, with a value for each temperature. The spread is the range of the methods' logarithms. rev-vdW-DF2 and optB88-vdW are close kin, so their agreement shows little. Gases are ideal, with their translation, rigid rotation, symmetry number and spin. Calculated vibrations are r²SCAN+rVV10's harmonic ones, of the whole molecule and of the surface's light atoms that it engages. A small imaginary one counts as real, and any under 50 cm⁻¹ is raised to that. Vibrations from the clean face are r²SCAN+rVV10's harmonic ones for the same sort of state without the inhibitor, so they leave out any entropy that crowding takes. Estimated vibrations come from a rule of ours, which turns a gas's rigid motions into soft vibrations and is fitted to calculated ones, so their prefactors are only typical ones. On 919 calculated states, most of them outside that fit, it misses the free energy's thermal part by 12% on average (about 13-fold in a rate at 280 °C), and by far more with bulky ligands, so it's shifted to match a like calculated state where there is one. Every site is taken to cover 0.2 nm², to match the calculated one, to ignore its neighbours and to trap each molecule that strikes it while it's empty. Desorption follows from that by detailed balance. “At once” marks a constant over kT/h, about 10¹³ s⁻¹, where this theory fails and no spread is given. A reaction's rate is how fast an unreacted site is converted for good, if that were its only reaction. A product can fall back until its by-product leaves, or until a further step uses it up, which is assumed to take a second. Only the time that a site spends unreacted is counted, so a rate can exceed that step's. A reaction with no barrier, whose product lies below the bound molecule, is taken straight from the gas, with no wait as that molecule, so its rate is an upper limit. A layer's group that leaves as a molecule counts as lost only once it's in the gas. An H atom that splits off an arriving molecule on a metal is assumed not to return. The rate includes the wait for a molecule, so it can't exceed the collisions, and methods that all reach that limit may still differ on the barrier. Tunnelling, other conformers and a weakly bound molecule's free gliding are left out, so the spread isn't the whole error. These are single steps on an ideal face, and not rates of growth.", "celsius": [250, 400, 550], "pressures_Pa": {"precursor": 10, "inhibitor": 100, "co-reactant": 100}}, "surfaces": {"W(110)": {"is": "bare W(110)", "work_function_eV": {"r²SCAN+rVV10": 4.99}}, "Si₃N₄": {"is": "amorphous Si₃N₄ with 4.3 NH₂ and 4.3 NH per nm²", "note": "This is one patch of 1.2 nm² of one glass, whose sites differ from each other and from other patches'. Its top has tetrahedra that share an edge, which may be unusually reactive.", "slab's_band_edges_from_the_vacuum_eV": {"r²SCAN+rVV10": {"highest_filled": -4.53, "lowest_empty": -0.76}, "HSE06-D3(BJ)": {"highest_filled": -5.15, "lowest_empty": -0.75}}}}, "precursor_on_the_clean_surfaces": {"W(110)": {"cell": "1.13 nm², 64 atoms before the gas, 3×3 k-points and 570 eV", "doubts": ["Some of these results are doubtful; see the notes after them."], "whole_molecule": {"held_by": "3 bonds between its F and the face's W and 3 bonds between its W and the face's W", "shortest_distances_Å": {"its F to the face's W": 2.09, "its W to the face's W": 2.84}, "its_most_stretched_bond": "W–F, by 12%", "bader_charge_of_the_bound_molecule_e": -1.28, "binding_energy_eV": {"r²SCAN+rVV10": -2.19, "rev-vdW-DF2": -1.66, "optB88-vdW": -1.75, "spread": "0.53 eV (24%)"}, "vibrations": "calculated", "desorption": {"log10_prefactor_per_second_at_400_C": 16.7, "log10_rate_constant_per_second": {"r²SCAN+rVV10": [-3.2, 1.3, 4.1], "rev-vdW-DF2": [2.0, 5.3, 7.4], "optB88-vdW": [1.1, 4.6, 6.8], "spread": [5.2, 4.0, 3.3]}}}, "fastest_reaction_by_r²SCAN+rVV10_at_400_C": {"equation": "WF₆ → WF₅* + F* (one of its paths)", "sort": "scission of its W–F bond", "lengths_at_its_top_Å": {"W–F, parting": 2.1}, "bader_charge_of_the_gas's_atoms_at_its_end_e": -2.07, "barrier_eV": {"r²SCAN+rVV10": 0.09, "rev-vdW-DF2": 0.08, "optB88-vdW": 0.1, "spread": "0.02 eV"}, "top_eV": {"r²SCAN+rVV10": -2.1, "rev-vdW-DF2": -1.57, "optB88-vdW": -1.65, "spread": "0.53 eV (25%)"}, "vibrations": "calculated", "log10_prefactor_per_second_at_400_C": 12.3}, "other_reactions": [{"equation": "WF₆ → WF₅* + F* (one of its paths)", "r²SCAN+rVV10": {"top_eV": -0.51}, "notes_on_the_results": {"doubts": ["At 400 °C its product mostly falls back."]}}], "notes_on_the_results": {"doubts": ["The search for poses also met a reacted state (WF₆ → WF₄* + F* + F*) at about -4.1 eV in r²SCAN+rVV10, below the bound molecule and every product on the surface that is given. No path to it is given, so the molecule may be held more firmly than these values and rates suggest."]}}, "Si₃N₄": {"cell": "1.16 nm², 105 atoms before the gas, 1×1 k-points and 570 eV", "doubts": ["Some of these results are doubtful; see the notes after them."], "whole_molecule": {"held_by": "1 bond between its F and the face's Si, 2 bonds between its W and the face's N and 3 hydrogen bonds between its F and the face's H", "shortest_distances_Å": {"its F to the face's Si": 1.81, "its W to the face's N": 2.18, "its F to the face's H": 2.08}, "its_most_stretched_bond": "W–F, by 23%", "bader_charge_of_the_bound_molecule_e": -0.63, "binding_energy_eV": {"r²SCAN+rVV10": -1.37, "rev-vdW-DF2": -1.05, "optB88-vdW": -1.21, "HSE06-D3(BJ)": -1.27, "ωB97M-V": -1.33, "spread": "0.32 eV (23%)"}, "vibrations": "calculated", "desorption": {"log10_prefactor_per_second_at_400_C": 18.7, "log10_rate_constant_per_second": {"r²SCAN+rVV10": [7.1, 9.7, 11.3], "rev-vdW-DF2": [10.2, 12.1, "at once"], "optB88-vdW": [8.6, 10.9, 12.3], "HSE06-D3(BJ)": [8.1, 10.5, 12.0], "ωB97M-V": [7.4, 10.0, 11.6], "spread": [3.1, 2.4, null]}}}, "fastest_reaction_by_r²SCAN+rVV10_at_400_C": {"equation": "N–H* + WF₆ → N–WF₅* + HF", "doubts": ["Some of these results are doubtful; see the notes after them."], "sort": "exchange of its F with the face's N–H", "lengths_at_its_top_Å": {"N–H, parting": 3.68, "W–F, parting": 3.58, "W–N, forming": 1.92}, "barrier_eV": {"r²SCAN+rVV10": 0.93, "rev-vdW-DF2": 0.73, "optB88-vdW": 0.72, "HSE06-D3(BJ)": 0.63, "spread": "0.30 eV (32%)"}, "top_eV": {"r²SCAN+rVV10": -0.44, "rev-vdW-DF2": -0.32, "optB88-vdW": -0.49, "HSE06-D3(BJ)": -0.64, "spread": "0.32 eV (73%)"}, "reaction_energy_with_the_by_product_in_the_gas_eV": {"r²SCAN+rVV10": -0.14, "rev-vdW-DF2": -0.11, "optB88-vdW": -0.24, "HSE06-D3(BJ)": -0.44, "spread": "0.33 eV (236%)"}, "desorption_barrier_of_the_by_product_eV": {"r²SCAN+rVV10": 0.35, "rev-vdW-DF2": 0.28, "optB88-vdW": 0.32, "HSE06-D3(BJ)": 0.27, "spread": "0.08 eV (23%)"}, "vibrations": "calculated", "log10_prefactor_per_second_at_400_C": 15.9, "notes_on_the_results": {"doubts": ["Its saddle is very loose, or another motion's."]}}, "other_reactions": [{"equation": "WF₆ → WF₅* + F*, opening one of the face's Si–N bonds", "doubts": ["Some of these results are doubtful; see the notes after them."], "r²SCAN+rVV10": {"top_eV": -0.54}, "notes_on_the_results": {"doubts": ["At 400 °C its product mostly falls back.", "Its top has no imaginary vibration among the atoms that were moved, so it's very flat, or needs more of the face to move.", "One of its bonds parts where no saddle was located, so its saddle is that of another stage."]}}], "notes_on_the_results": {"doubts": ["The bound molecule has a bond far longer than in the gas (W–F, by 23%), so it's only loosely called whole."]}}}, "inhibitor_on_the_clean_surfaces": {"W(110)": {"cell": "1.13 nm², 64 atoms before the gas, 3×3 k-points and 510 eV", "whole_molecule": {"held_by": "2 bonds between its N and the face's W", "shortest_distances_Å": {"its N to the face's W": 2.38}, "its_most_stretched_bond": "Si–N, by 5%", "bader_charge_of_the_bound_molecule_e": -0.11, "binding_energy_eV": {"r²SCAN+rVV10": -1.95, "rev-vdW-DF2": -1.6, "optB88-vdW": -1.61, "spread": "0.35 eV (18%)"}, "vibrations": "calculated", "desorption": {"log10_prefactor_per_second_at_400_C": 20.6, "log10_rate_constant_per_second": {"r²SCAN+rVV10": [2.9, 6.9, 9.3], "rev-vdW-DF2": [6.2, 9.4, 11.4], "optB88-vdW": [6.1, 9.4, 11.4], "spread": [3.3, 2.5, 2.1]}}}, "fastest_reaction_by_r²SCAN+rVV10_at_400_C": {"equation": "SiMe₂(NMe₂)₂ → C₆H₁₇N₂Si* + H*, by C–H scission", "doubts": ["Some of these results are doubtful; see the notes after them."], "sort": "scission of one of its C–H bonds", "lengths_at_its_top_Å": {"C–H, parting": 1.41}, "bader_charge_of_the_gas's_atoms_at_its_end_e": -0.96, "barrier_eV": {"r²SCAN+rVV10": 0.21, "rev-vdW-DF2": 0.23, "optB88-vdW": 0.34, "spread": "0.13 eV (62%)"}, "top_eV": {"r²SCAN+rVV10": -1.74, "rev-vdW-DF2": -1.37, "optB88-vdW": -1.27, "spread": "0.47 eV (27%)"}, "vibrations": "calculated and estimated", "log10_prefactor_per_second_at_400_C": 12.5, "notes_on_the_results": {"doubts": ["By r²SCAN+rVV10 at 400 °C its H could return within a second, so its rate holds only if that H is carried off."]}}, "log10_rate_of_the_fastest_reaction_per_site_per_second": {"r²SCAN+rVV10": [5.3, 5.2, 5.2], "rev-vdW-DF2": [5.3, 5.2, 5.0], "optB88-vdW": [5.3, 5.2, 4.7], "spread": [0.0, 0.0, 0.5]}, "other_reactions": [{"equation": "SiMe₂(NMe₂)₂ → SiMe₂(NMe₂)* + NMe₂*", "doubts": ["Some of these results are doubtful; see the notes after them."], "r²SCAN+rVV10": {"top_eV": -1.76}, "notes_on_the_results": {"doubts": ["On its path the molecule comes near its periodic image, so the values include that contact.", "Its reaction energy is that of a lower form of the product, to which no way was calculated."]}}]}, "Si₃N₄": {"cell": "1.16 nm², 105 atoms before the gas, 1×1 k-points and 510 eV", "whole_molecule": {"held_by": "1 hydrogen bond between its N and the face's H", "shortest_distances_Å": {"its N to the face's H": 2.31}, "bader_charge_of_the_bound_molecule_e": 0.0, "binding_energy_eV": {"r²SCAN+rVV10": -0.75, "rev-vdW-DF2": -0.66, "optB88-vdW": -0.92, "HSE06-D3(BJ)": -0.81, "ωB97M-V": -0.87, "spread": "0.26 eV (35%)"}, "vibrations": "calculated", "desorption": {"log10_rate_constant_per_second": {"r²SCAN+rVV10": [12.0, "at once", "at once"], "rev-vdW-DF2": [12.9, "at once", "at once"], "optB88-vdW": [10.4, 12.1, 13.2], "HSE06-D3(BJ)": [11.5, 12.9, "at once"], "ωB97M-V": [11.0, 12.5, "at once"], "spread": [2.5, null, null]}}}, "fastest_reaction_by_r²SCAN+rVV10_at_400_C": {"equation": "N–H* + SiMe₂(NMe₂)₂ → N–SiMe₂(NMe₂)* + HNMe₂", "sort": "exchange of its NMe₂ with the face's N–H", "lengths_at_its_top_Å": {"N–H, parting": 1.69, "H–N, forming": 1.07, "Si–N, forming": 2.45}, "barrier_eV": {"r²SCAN+rVV10": 1.43, "rev-vdW-DF2": 1.38, "optB88-vdW": 1.43, "HSE06-D3(BJ)": 1.43, "ωB97M-V": 1.49, "spread": "0.11 eV (8%)"}, "top_eV": {"r²SCAN+rVV10": 0.68, "rev-vdW-DF2": 0.72, "optB88-vdW": 0.5, "HSE06-D3(BJ)": 0.61, "ωB97M-V": 0.62, "spread": "0.22 eV (32%)"}, "reaction_energy_with_the_by_product_in_the_gas_eV": {"r²SCAN+rVV10": -0.47, "rev-vdW-DF2": -0.41, "optB88-vdW": -0.56, "HSE06-D3(BJ)": -0.62, "ωB97M-V": -0.55, "spread": "0.21 eV (45%)"}, "desorption_barrier_of_the_by_product_eV": {"r²SCAN+rVV10": 0.43, "rev-vdW-DF2": 0.41, "optB88-vdW": 0.52, "HSE06-D3(BJ)": 0.48, "ωB97M-V": 0.45, "spread": "0.11 eV (26%)"}, "vibrations": "calculated", "log10_prefactor_per_second_at_400_C": 11.3}, "log10_rate_of_the_fastest_reaction_per_site_per_second": {"r²SCAN+rVV10": [-9.2, -7.5, -6.4], "rev-vdW-DF2": [-9.6, -7.8, -6.7], "optB88-vdW": [-7.5, -6.2, -5.4], "HSE06-D3(BJ)": [-8.6, -7.0, -6.0], "ωB97M-V": [-8.7, -7.1, -6.1], "spread": [2.1, 1.6, 1.3]}}}, "inhibitor_layers": {"W(110)": {"form": "a layer of SiC₄H₁₂N and C₂H₆N from SiMe₂(NMe₂)₂, held by Si–W and N–W bonds (SiMe₂(NMe₂)₂ → SiC₄H₁₂N* + C₂H₆N*)", "molecules_in_the_cell": 2, "molecules_per_nm2": 1.3, "height_Å": 4.6, "bonds_to_the_face_of_its_largest_fragment": {"Si–W": {"for_each_molecule": 2.0, "mean_Å": 2.73}, "N–W": {"for_each_molecule": 1.0, "mean_Å": 2.28}}, "share_of_the_face_hidden_from_above": 0.83, "widest_opening_from_above_Å": 2.0, "widest_opening_with_one_missing_Å": 6.2, "energy_of_adding_the_first_eV": {"r²SCAN+rVV10": -3.34, "rev-vdW-DF2": -3.0, "optB88-vdW": -2.93, "spread": "0.41 eV (12%)"}, "loss_by_heat": {"equation": "C₄H₁₂NSi* → CH₃* + C₃H₉NSi*", "doubts": ["Only the scission of one of each molecule's Si–C bonds was searched. Its other bonds may part far sooner.", "Some of these results are doubtful; see the notes after them."], "top_eV": {"r²SCAN+rVV10": 0.74, "rev-vdW-DF2": 0.73, "optB88-vdW": 0.76, "spread": "0.03 eV (4%)"}, "reaction_energy_eV": {"r²SCAN+rVV10": 0.48, "rev-vdW-DF2": 0.46, "optB88-vdW": 0.49, "spread": "0.03 eV (6%)"}, "vibrations": "calculated and estimated", "log10_rate_of_crossing_its_top_per_molecule_per_second": {"r²SCAN+rVV10": [5.9, 7.4, 8.4], "rev-vdW-DF2": [6.0, 7.5, 8.5], "optB88-vdW": [5.7, 7.3, 8.4], "spread": [0.3, 0.2, 0.1]}, "notes_on_the_results": {"doubts": ["By r²SCAN+rVV10 at 400 °C its product mostly falls back, so its rate of crossing is an upper limit on its decomposing by this path.", "In C₄H₁₂NSi* → CH₃* + C₃H₉NSi* nothing was followed to the gas. Its products lie where the path ended, which may be far above their lowest places. So the molecule may decompose nearly as fast as it crosses that top."]}}}, "Si₃N₄": {"no_layer": "No layer was built, since by r²SCAN+rVV10 the whole molecule leaves within a second even at 100 °C, and no reaction that was found would leave a lasting product within an hour at 1 kPa and up to 400 °C."}}, "precursor_on_a_full_layer": {"W(110)": {"note": "These take the layer as given, though r²SCAN+rVV10 doesn't show it to stay at 250 or 400 or 550 °C.", "cell": "1.48 nm², with 138 atoms in the slab and its layer, 2×2 k-points and a cutoff of 570 eV", "doubts": ["Some of these results are doubtful; see the notes after them."], "not_searched": ["The clean face's reaction WF₆ → WF₅* + F* wasn't searched here."], "whole_molecule": {"held_by": "bonding of its W to the face's W and bonding of its F to the face's W", "shortest_distances_Å": {"its F to the face's W": 2.05, "its W to the face's W": 2.77}, "height_of_its_W_above_the_undisturbed_layer's_highest_heavy_atom_Å": -1.3, "bader_charge_of_the_bound_molecule_e": -1.88, "binding_energy_eV": {"r²SCAN+rVV10": -1.24, "rev-vdW-DF2": -0.54, "optB88-vdW": -0.61, "spread": "0.70 eV (56%)"}, "vibrations": "estimated", "desorption": {"log10_prefactor_per_second_at_400_C": 17.7, "log10_rate_constant_per_second": {"r²SCAN+rVV10": [6.4, 9.0, 10.5], "rev-vdW-DF2": ["at once", "at once", "at once"], "optB88-vdW": [12.5, "at once", "at once"]}}}, "fastest_reaction_by_r²SCAN+rVV10_at_400_C": {"equation": "[C₂H₆N]* + WF₆ → F* + [C₂H₆N]WF₅, where the inhibitor's group is in square brackets", "doubts": ["Some of these results are doubtful; see the notes after them."], "sort": "an attack at the N that anchors the inhibitor, with a ligand going to the face's W", "lengths_at_its_top_Å": {"W–F, parting": 2.01, "W–N, forming": 3.07}, "barrier_eV": {"r²SCAN+rVV10": 0.29, "rev-vdW-DF2": 0.25, "optB88-vdW": 0.3, "spread": "0.05 eV (17%)"}, "reaction_energy_with_the_by_product_in_the_gas_eV": {"r²SCAN+rVV10": -0.08, "rev-vdW-DF2": -0.08, "optB88-vdW": -0.09, "spread": "0.01 eV"}, "vibrations": "estimated", "log10_prefactor_per_second_at_400_C": 13.3, "notes_on_the_results": {"doubts": ["Its saddle wasn't followed down to the reactants and the products.", "The surface without what leaves was built afresh from the undisturbed layer, which gave a lower form than the search's own. No path to that form was searched.", "Other bonds changed too, or an inhibitor was pushed up, and the energies include that."]}}, "log10_rate_of_the_fastest_reaction_per_site_per_second": {"r²SCAN+rVV10": [4.1, 4.1, 3.9], "rev-vdW-DF2": [1.2, 0.8, 0.5], "optB88-vdW": [1.4, 0.9, 0.7], "spread": [2.9, 3.3, 3.4]}, "other_reactions": [{"doubts": ["Some of these results are doubtful; see the notes after them."], "r²SCAN+rVV10": {"reaction_energy_eV": -3.75}, "notes_on_the_results": {"doubts": ["Its top is a constrained structure, and no saddle.", "Its top is a structure with the whole precursor held where its way in between the inhibitors was hardest in the learned potential. That top, and so the barrier, are those of getting in between the inhibitors, and not of the change in bonds.", "The search moved inhibitors by up to 2.4 Å across the face, and the energies include that. No barrier to those moves was calculated, so the layer may block more than this shows.", "Other bonds changed too, or an inhibitor was pushed up, and the energies include that."]}}], "notes_on_the_results": {"doubts": ["The search moved inhibitors by up to 2.3 Å across the face, and the energies include that. No barrier to those moves was calculated, so the layer may block more than this shows."]}}}, "precursor_on_a_layer_with_one_molecule_missing": {"W(110)": {"note": "These take the layer as given, though r²SCAN+rVV10 doesn't show it to stay at 250 or 400 or 550 °C.", "cell": "1.48 nm², with 111 atoms in the slab and its layer, 2×2 k-points and a cutoff of 570 eV", "not_searched": ["No further reaction was searched, since in the learned potential the precursor reacts freely with the face itself."], "whole_molecule": {"held_by": "bonding of its W to the face's W and bonding of its F to the face's W", "shortest_distances_Å": {"its F to the face's W": 2.07, "its W to the face's W": 2.57}, "height_of_its_W_above_the_undisturbed_layer's_highest_heavy_atom_Å": -1.4, "bader_charge_of_the_bound_molecule_e": -1.89, "binding_energy_eV": {"r²SCAN+rVV10": -2.96, "rev-vdW-DF2": -2.35, "optB88-vdW": -2.48, "spread": "0.61 eV (21%)"}, "vibrations": "estimated", "desorption": {"log10_prefactor_per_second_at_400_C": 17.7, "log10_rate_constant_per_second": {"r²SCAN+rVV10": [-10.2, -4.0, 0.0], "rev-vdW-DF2": [-4.3, 0.7, 3.8], "optB88-vdW": [-5.6, -0.4, 2.9], "spread": [5.9, 4.7, 3.8]}}}, "fastest_reaction_by_r²SCAN+rVV10_at_400_C": {"equation": "WF₆ → its products* (W–F parted)", "doubts": ["Some of these results are doubtful; see the notes after them."], "sort": "the reaction of a pose as DFT relaxed it", "reaction_energy_eV": {"r²SCAN+rVV10": -4.18, "rev-vdW-DF2": -3.49, "optB88-vdW": -3.59, "spread": "0.69 eV (17%)"}, "vibrations": "estimated", "notes_on_the_results": {"doubts": ["No barrier was found on the path to its product, so its rate is an upper limit.", "That nothing hinders its way from the gas is the learned potential's finding alone."]}}, "log10_rate_of_the_fastest_reaction_per_site_per_second": {"r²SCAN+rVV10": [4.1, 4.1, 4.0], "rev-vdW-DF2": [4.1, 4.1, 4.0], "optB88-vdW": [4.1, 4.1, 4.0], "spread": [0.0, 0.0, 0.0]}, "other_reactions": [{"equation": "WF₆ → WF₅* + F*, where the product has changes beyond this equation (1 more F parted from the W)", "doubts": ["Some of these results are doubtful; see the notes after them."], "r²SCAN+rVV10": {"top_eV": -2.43, "reaction_energy_eV": -4.53}, "notes_on_the_results": {"doubts": ["Other bonds changed too, or an inhibitor was pushed up, and the energies include that."]}}]}}, "comparison": {"about": "These are calculated steps on ideal slabs, and no forecast of whether or where a film grows, even where the methods agree. A rule that we built on such steps called 22 of 50 published cases of selective deposition rightly (44%), where always saying “no selectivity” gets 25. What follows comes from the same states as the rates above. The precursor's uptake is how often an empty site gains it for at least a second. Where the bound molecule stays that long, every collision is assumed to count, less any that a calculated saddle before that state turns back. Otherwise it's the collisions times the chance of its likeliest reaction that leaves its central atom there. It has a range where a product can fall back or carry that atom off, or where the whole molecule, if it ignored its neighbours, would fill most sites but leaves within a second, as the further step that uses that state up takes a second or no time. Where r²SCAN+rVV10 has a by-product leave within that second, its calculated exit is the further step, and gives no range. By our own criterion the inhibitor stays where a lone molecule takes the layer's form within 100 s at 100 Pa, and then can't return to the gas within a second. A form that loses an H to a metal, or an acidic one to a bare metallic nitride's N or a metal's adsorbed O (whose hop to the metal is assumed), stays instead unless it's over 0.2 eV uphill in free energy, with that H adsorbed or gone as H₂ at 0.1 Pa, and always where we lack the H's energy. The layer is then taken to be complete, unless heat removes one of its molecules, or takes one over the top of a scission on a metal (other than a β hydrogen's), within a second, which may only thin it, and the precursor then has no rate. Nor has it where a form that wouldn't last crosses such a top, or loses one of two fragments other than H, sooner than it returns to the gas. Otherwise, where no form stays the surface is taken to be clean, though a few molecules may still break there, and where only another form does, whose layer wasn't calculated, the precursor has no rate. A layer is full by our own cut-off on what a further molecule gains, and a missing molecule's site is as it was before the inhibitor came. Further bonds, cross-links and reactions of a molecule's leftover ligands are left out, and only a few sorts of loss were searched. A form that has given off a by-product is assumed not to return, though on a hydroxylated oxide it might, by taking a neighbouring OH's proton.", "the_inhibitor's_fate": {"W(110)": {"note": "These leave out a possible way of decomposing, which wasn't searched.", "r²SCAN+rVV10": ["thins or decomposes", "thins or decomposes", "stays in another form"], "rev-vdW-DF2": ["thins or decomposes", "thins or decomposes", "stays in another form"], "optB88-vdW": ["thins or decomposes", "thins or decomposes", "stays in another form"]}, "Si₃N₄": {"r²SCAN+rVV10": ["reacts too slowly to stay", "reacts too slowly to stay", "reacts too slowly to stay"], "rev-vdW-DF2": ["reacts too slowly to stay", "reacts too slowly to stay", "reacts too slowly to stay"], "optB88-vdW": ["reacts too slowly to stay", "reacts too slowly to stay", "reacts too slowly to stay"], "HSE06-D3(BJ)": ["reacts too slowly to stay", "reacts too slowly to stay", "reacts too slowly to stay"], "ωB97M-V": ["reacts too slowly to stay", "reacts too slowly to stay", "reacts too slowly to stay"]}}, "log10_of_the_precursor's_uptake_on_W(110)_over_that_on_Si₃N₄": {"without the inhibitor": {"r²SCAN+rVV10": [0.2, 0.5, 0.8], "rev-vdW-DF2": [0.7, 1.2, 1.4], "optB88-vdW": [0.0, 0.3, 0.5], "spread": [0.7, 0.9, 0.9]}}, "at_400_C": {"the inhibitor": "By r²SCAN+rVV10, on W(110) the inhibitor thins or decomposes, and on Si₃N₄ it reacts too slowly to stay. On W(110) heat breaks up a better-held molecule of the layer in very roughly 10^-7 s (C₄H₁₂NSi* → CH₃* + C₃H₉NSi*, +0.5 eV), though its fragments may rejoin. What that leaves can differ from the calculated gap.", "without the inhibitor": "By r²SCAN+rVV10, on W(110) the precursor is taken up by reacting (WF₆ → WF₅* + F* (one of its paths)), at about 10^4 s⁻¹. On Si₃N₄ the precursor is taken up by reacting (N–H* + WF₆ → N–WF₅* + HF), at about 10^4 s⁻¹. Its calculated uptake is within tenfold on the two by r²SCAN+rVV10 and optB88-vdW, but at least tenfold faster on W(110) by rev-vdW-DF2. It's over 1 s⁻¹ on both by all 3 methods."}}, "run_times": {"about": "Measured hours of all the calculations that this pair draws on, most of which other records share. A card is a GPU.", "programs": ["dft", "dft", "PET-MAD-S 1.6.0", "simple-dftd3 1.7"], "r²SCAN+rVV10": {"core_hours": 1544.4}, "rev-vdW-DF2": {"core_hours": 144.39}, "optB88-vdW": {"core_hours": 168.51}, "HSE06-D3(BJ)": {"core_hours": 4.51, "card_hours": 0.05}, "ωB97M-V": {"core_hours": 10.1, "card_hours": 0.06}, "searches, and other runs": {"core_hours": 404.96, "card_hours": 0.16}}}